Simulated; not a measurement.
{"formula": "CaGeO3", "space_group": "Pnma", "property": "point defect", "of": {"defect": "Ge vacancy"}, "method": {"name": "HSE06 supercell at one k-point, with the atoms held where r²SCAN left them after a search in PBEsol, and corrected for its size", "program": "VASP 6.6.1, with our DFT code for the band gap and the permittivities, and pydefect 0.10.1 for the correction", "known_error": "This sort of defect wasn't checked systematically, but donors' levels deeper than 0.1 eV were 0.3 eV from measured ones on average, and anion vacancies' 0.5 eV; it binds localised holes less deeply than our study in r²SCAN, by up to 2 eV in the widest gaps."}, "notes": ["Charges from +4 to −4 were calculated, in a supercell of 80 atoms whose images lie 10.5 Å apart. There, at one mean-value k-point, away from Γ, VASP relaxed 82 defect structures with PBEsol, and then, with r²SCAN, the best at each charge that the defect held. A relaxation stops, often at its first step in the second functional, once it is predicted to gain under 4 meV more in the first or 8 meV in the second, and that gain is counted. One that runs out of steps may have up to 50 meV left. The size correction (after Kumagai and Oba) uses a static permittivity of 17.1 to 19.0 by axis.", "At a charge of −2 or above, the vacancy's holes can bond the anions around it in many ways. So further starting structures brought those anions together, or moved one towards the empty site. The most promising new structures, if any, were also relaxed in r²SCAN, and count where it finds them clearly lower. A still lower one isn't ruled out.", "Only the nearest neighbours are listed, so longer bonds may be left out.", "The remaining notes are on the crystal's structure and ground state.", "A real form can lie above another if it is made at high pressure or temperature. DFT can also misrank two forms, as r²SCAN puts rutile above anatase, and hcp Co above bcc.", "The gap in r²SCAN is typically 20 to 30% too narrow, by our tests."], "caution": "Some of these results are doubtful; see the notes after them.", "structure": {"cell": {"a": 5.285, "b": 7.449, "c": 5.261}, "sites": [["Ca", "4c", 0.035, 0.25, 0.493], ["Ge", "4a", 0, 0, 0], ["O", "4c", 0.4882, 0.25, 0.5676], ["O", "8d", 0.2145, 0.5351, 0.7136]], "relaxed_in": "r²SCAN", "starting_structure": "a calculated one from the Materials Project"}, "values": {"host_band_gap_eV": 3.88, "stable_charges": null, "transition_levels": [{"charges": "+3/+2", "above_valence_band_eV": null, "below_conduction_band_eV": null}, {"charges": "+2/0", "above_valence_band_eV": null, "below_conduction_band_eV": null}, {"charges": "0/-4", "above_valence_band_eV": null, "below_conduction_band_eV": null}]}, "ground_state": {"method": "r²SCAN", "program": "our DFT code", "energy_above_hull_meV_per_atom": 65, "magnetic_order": "none"}, "notes_on_the_results": {"notes": ["VASP then ran HSE06 on eight of the defect's structures and on the perfect cell, with the atoms held. Those are the states that were stable in r²SCAN or might become so, and the hybrid hasn't tested any other charge. The valence-band top is the perfect cell's highest level, moved by r²SCAN's step from its k-point to the true top, and the gap of 3.9 eV is HSE06's by our DFT code.", "As the Fermi level rises through the gap, the defect's charge seems to go from +3 to +2, then 0, then −4. (+3/+2) isn't settled, and came out 1.01 eV above the valence-band top and 2.87 eV below the conduction-band bottom. (+2/0) isn't settled: at a charge of +1, its electron might trap itself in so polar a crystal, and no distortion that would trap it was calculated. Whatever that state's energy, the charges +2 and 0 cross 1.25 eV above the valence-band top and 2.64 eV below the conduction-band bottom. The charge of 0 may not be stable at all, since the state at a charge of +1 may lie lower. (0/−4) isn't settled: at a charge of −2, a further hole may well be held like the one before it, but this method can't show by how much. The charge of 0 may not be stable at all, since the state at a charge of −2 may lie lower.", "Counting from the valence-band top, the study from r²SCAN's energies, in the same gap, has (+3/+2) at 1.11 eV; (+2/0) unsettled at 1.20 eV; (0/−3) unsettled at 1.68 eV; (−3/−4) at 2.05 eV. That study's energy at a charge of −3 isn't plain r²SCAN's, whose self-interaction tends to spread a carrier. The trapped hole's energy is taken from its orbital, as calculated in the same structure without that carrier. Not all of that study's levels are settled.", "At a charge of −4, its 6 nearest O (at first 1.90 Å away) move about 0.15 Å outwards. At a charge of 0, one O atom nearby moves 1.6 Å, and then has 2 O at 1.44 to 1.48 Å. At a charge of +2, one O atom nearby moves 1.7 Å, into the empty site, and then has 2 O at 1.41 to 1.47 Å, while one other O atom moves 1.2 Å, and 4 atoms have between them formed 3 O–O bonds of 1.41 to 1.47 Å. At a charge of +3, with one unpaired electron and 57% of the atoms' spin on one O, one O atom nearby moves 1.6 Å, and then has 2 O at 1.46 Å, while one other O atom moves 1.3 Å, and 5 atoms have between them formed 3 O–O bonds of 1.38 to 1.47 Å.", "At a charge of +3, HSE06 leaves a force of 1.4 eV/Å, net of any in the perfect cell, on an atom, so that state might gain up to some tenths of an eV by relaxing. With self-interaction taken out, the study in r²SCAN traps a hole 2.05 eV from the valence-band top, at a charge of −3. Methods can differ by half an eV or more on such a carrier, even on one structure.", "These further numbers aren't settled. By HSE06's own states, at +4, +3, +2, 0, −1, −3 and −4, (0/−4) lies 1.83 eV above the valence-band top.", "HSE06 often makes so wide a gap too narrow, by a few tenths of an eV or, in the widest, by over 2 eV, so levels may lie further from one edge or both than is given, and one just inside the true gap may be missed.", "The remaining notes are on the crystal's structure and ground state.", "The crystal lies 65 meV per atom above another structure of this formula, one from the Materials Project in space group I4_1/a."]}, "run_times": {"this_property": ["Our DFT code, r²SCAN single point (20 atoms, 54 k-points): 9 s on 4 vCPUs (AMD EPYC).", "Our DFT code, HSE06 single point (20 atoms, 54 k-points): 46 s on 16 vCPUs (AMD EPYC).", "Our DFT code, r²SCAN single point with band energies (20 atoms, 96 k-points, bands at 4 k-points): 15 s on 4 vCPUs (AMD EPYC).", "Our DFT code, r²SCAN DFPT Γ-point phonons, permittivity and Born charges with their ground state (20 atoms, 72 k-points, further k-points of its own for the field's response): 61 s on 16 vCPUs (AMD EPYC).", "pydefect, finite-size charge corrections, 95 runs: 1 to 3 s each on 4 vCPUs, summing to 3.3 min.", "Its runs, timed or not, include those on the perfect crystal, and the semilocal search for the defect's structures."]}}